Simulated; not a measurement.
{"formula": "TlPm(SeO4)2", "space_group": "C2/m", "property": "electric field gradients and quadrupole couplings", "method": {"name": "r²SCAN", "program": "our DFT code", "known_error": "In our tests on 74 crystals, 83 quadrupole couplings of various elements lay typically 10% from the measured ones, and within 25% four times in five, though small ones can be far off."}, "notes": ["The gradients are for atoms at rest. Vzz is the tensor's principal value of largest size. A coupling is the size of eQVzz/h, for the isotope's tabulated quadrupole moment Q (Stone, IAEA, INDC(NDS)-0833, 2021). A site's number counts its element's sites in the structure's order.", "Spin–orbit coupling is left out, which can move the gradients at and beside Tl. In our tests it moved some heavy elements' by next to nothing, and Bi's in Bi₂Se₃ by over half.", "We haven't compared a gradient at Tl with measurement, so the known error doesn't cover it.", "Any hyperfine field from the 4f moments of Pm is left out.", "The remaining notes are on the crystal's structure and ground state.", "Pm is calculated as trivalent, with its 4f electrons held in the core, so their moment and levels are left out. Its PAW file is pslibrary's, regenerated with an added f projector that was set by agreement with VASP.", "The gap in r²SCAN is usually too narrow, but the 4f levels that are left out, above all Pr's and Tb's, can really lie inside a wide gap, and make the real one narrower still.", "The ground state's values with spin–orbit coupling are our DFT code's without it, plus the changes that VASP finds in r²SCAN, since our DFT code can't add it with our PAW files that hold 4f electrons in the core."], "structure": {"cell": {"a": 9.067, "b": 5.844, "c": 8.544, "beta": 92.82}, "sites": [["Tl", "2a", 0, 0, 0], ["Pm", "2c", 0, 0, 0.5], ["Se", "4i", 0.3723, 0, 0.7251], ["O", "4i", 0.247, 0, 0.5785], ["O", "4i", 0.3052, 0, 0.8966], ["O", "8j", 0.0238, 0.2706, 0.299]], "relaxed_in": "r²SCAN", "starting_structure": "a calculated one from the Alexandria database"}, "values": {"sites": {"Tl": {"Vzz_1e21_V_per_m2": -5.76, "asymmetry": 0.06}, "Pm": {"Vzz_1e21_V_per_m2": null}, "Se": {"Vzz_1e21_V_per_m2": -5.9, "asymmetry": 0.2}, "O1": {"Vzz_1e21_V_per_m2": 16.6, "asymmetry": 0.04, "Vzz_axis": "towards a neighbouring Se", "isotope": "17O", "quadrupole_coupling_size_MHz": 10.3, "highest_NQR_line_MHz": 3.08}, "O2": {"Vzz_1e21_V_per_m2": 18.3, "asymmetry": 0.05, "Vzz_axis": "towards a neighbouring Se", "isotope": "17O", "quadrupole_coupling_size_MHz": 11.3, "highest_NQR_line_MHz": 3.4}, "O3": {"Vzz_1e21_V_per_m2": 16.5, "asymmetry": 0.03, "Vzz_axis": "towards a neighbouring Se", "isotope": "17O", "quadrupole_coupling_size_MHz": 10.2, "highest_NQR_line_MHz": 3.06}}}, "ground_state": {"method": "r²SCAN", "program": "our DFT code", "energy_above_hull_meV_per_atom": 0, "magnetic_order_without_4f_moments": "none"}, "notes_on_the_results": {"notes": ["In 10²¹ V/m², Vzz comes out as −8.14 (asymmetry 0.34) at Pm. That isn't given as a value, since the 4f electrons are frozen as a round shell, which leaves out their own gradient.", "By Löwdin's projections, O1's p orbital along the axis of Vzz holds 1.39 electrons, and the two across it 1.81 each on average; O2's p orbital along the axis of Vzz holds 1.34 electrons, and the two across it 1.79 each on average; O3's p orbital along the axis of Vzz holds 1.38 electrons, and the two across it 1.80 each on average. These counts move charge from anions to cations, so they compare only between sites with like neighbours, and to about 0.03 electron. In our tests such counts followed large changes of a gradient, but not always those of about 10%."]}, "run_times": {"this_property": ["Our DFT code, r²SCAN single point with electric field gradients (12 atoms, 180 k-points): 26 s on 4 vCPUs (Intel Xeon).", "Our DFT code, r²SCAN single point (12 atoms, 180 k-points): 30 s on 4 vCPUs (Intel Xeon).", "Together these used 3.7 vCPU-minutes."]}}